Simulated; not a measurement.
{"title": "The residual resistivity of amorphous Mo30Si45N25", "composition, at.%": {"Mo": 30.0, "Si": 45.0, "N": 25.0}, "series": ["The residual resistivity of amorphous Mo–Si–N with Mo:Si about 2:3", "The residual resistivity of amorphous Mo–Si–N with about 25 at.% N"], "method": "The Kubo–Greenwood formula, summed by our own script on the levels and velocities of plane-wave PAW DFT in VASP 6.6.1, in r²SCAN, PBEsol and LDA, all on structures that PBEsol relaxed at 520 eV on 2×2×2 k-points. Each method has one self-consistent run on each cell, on 8 other inequivalent k-points, at 400 eV, with a Gaussian smearing of 0.1 eV and the PBE PAW datasets N, Si and Mo. The runs have no spin, and no moments were tried. A periodic cell conducts perfectly by itself, so each one's conductivity, as a mean over directions, was summed with an added scattering rate η of 0.1 to 0.5 eV (a Lorentzian's half width), and fitted to 1/(ρ + aη) + cη. The result is the cells' mean ρ, and the extrapolation is our own. The atoms are at rest, so it leaves out phonons, as well as grain boundaries, surfaces, spin–orbit coupling and localisation beyond the cell.", "structures found by": "Three glasses of 140 atoms in a cube were quenched on the learned potential PET-MAD-XS, which has no spin, with every mass set to 40 u. Each random packing was held at 4200 K for 4 ps, cooled to 1260 K at a fixed volume, in 20 ps, and then further at zero pressure. The learned potential PET-MAD relaxed its atoms, and PBEsol then relaxed those and its volume. That is a far faster quench than any real one, and a deposited film may be less dense, differently ordered, partly crystalline or of several phases.", "our tests": "We haven't tested the size of the glass's cell, or the speed of its quench.", "lab check": "This method missed its lab check on glasses. r²SCAN (or PBEsol, for one with moments) was off by a factor of 1.5 on average, where our limit for passing is 1.35, against the measured resistivities of 14 amorphous alloys of transition metals with Si, Al or N. It was too low for 12 of them, and sevenfold too low for the richest in Si. It also put two of Ti with Si in the wrong order, among three pairs that differ only in composition. All were of two elements, only one had N, and none had Cu, Ru, Rh, Ir, B, C, O or two transition metals.", "doubts": ["In our lab check, glasses with 65% of Si or more came out too low, by up to sevenfold.", "Some of these results are doubtful; see the notes after them."], "results": {"r²SCAN": {"the residual resistivity, in µΩ·cm": 477, "the same from each cell alone, µΩ·cm": [509, 445, 479], "the same from η of 0.2 to 0.6 eV, µΩ·cm": 462, "states at the Fermi level, per eV and atom": 0.32}, "PBEsol": {"the residual resistivity, in µΩ·cm": 436, "the same from each cell alone, µΩ·cm": [465, 408, 436], "the same from η of 0.2 to 0.6 eV, µΩ·cm": 421, "states at the Fermi level, per eV and atom": 0.36}, "LDA": {"the residual resistivity, in µΩ·cm": 433, "the same from each cell alone, µΩ·cm": [459, 405, 434], "the same from η of 0.2 to 0.6 eV, µΩ·cm": 418, "states at the Fermi level, per eV and atom": 0.36}}, "the methods' range, as % of their mean": 10, "each element's rough share of the states at the Fermi level within the atoms' spheres, in r²SCAN, %": {"Mo": 86, "Si": 9, "N": 5}, "the relaxed cells, in PBEsol": {"density, g/cm³": 5.65, "shortest and typical distance from an atom of the first element to the nearest of the second, Å": {"N–N": [2.44, 2.65], "N–Mo": [1.88, 2.17], "N–Si": [1.65, 1.74], "Mo–Mo": [2.49, 2.77], "Mo–Si": [2.34, 2.47], "Si–Si": [2.25, 2.53]}}, "the first cell": {"vectors, Å": [[12.25, 0.0, 0.0], [0.0, 12.25, 0.0], [0.0, 0.0, 12.25]], "atoms, Å": [["N", 8.3, 3.43, 6.49], ["N", 11.64, 9.67, 6.68], ["N", 11.58, 10.16, 9.65], ["N", 5.28, 0.91, 3.95], ["N", 10.58, 4.82, 7.29], ["N", 11.04, 11.25, 2.48], ["N", 7.32, 6.89, 7.16], ["N", 11.27, 7.95, 11.33], ["N", 8.56, 0.74, 7.45], ["N", 6.09, 10.24, 4.74], ["N", 1.44, 1.63, 4.76], ["N", 8.9, 5.64, 5.02], ["N", 8.71, 6.97, 2.57], ["N", 11.19, 6.43, 3.62], ["N", 10.74, 10.72, 0.02], ["N", 5.03, 7.34, 4.41], ["N", 12.14, 9.18, 4.03], ["N", 0.93, 12.07, 0.99], ["N", 9.14, 10.87, 5.48], ["N", 7.15, 5.0, 1.47], ["N", 7.2, 4.57, 8.78], ["N", 3.99, 6.21, 7.71], ["N", 6.58, 9.06, 8.7], ["N", 3.77, 2.82, 5.29], ["N", 7.75, 0.6, 4.98], ["N", 8.5, 7.2, 9.65], ["N", 9.3, 9.75, 8.05], ["N", 9.92, 7.94, 6.18], ["N", 11.5, 2.37, 7.52], ["N", 7.64, 8.15, 4.82], ["N", 8.52, 9.64, 10.53], ["N", 5.75, 6.52, 9.51], ["N", 5.75, 12.05, 6.83], ["N", 6.91, 3.29, 3.91], ["N", 10.73, 8.49, 1.71], ["Si", 10.05, 10.08, 1.6], ["Si", 5.93, 6.45, 11.34], ["Si", 5.98, 9.32, 0.73], ["Si", 3.72, 9.22, 6.44], ["Si", 3.71, 4.38, 11.16], ["Si", 10.09, 3.7, 2.26], ["Si", 3.68, 1.04, 11.92], ["Si", 3.46, 9.27, 9.02], ["Si", 6.0, 8.49, 5.33], ["Si", 8.46, 7.08, 5.88], ["Si", 2.94, 4.92, 3.0], ["Si", 4.3, 8.31, 11.65], ["Si", 9.87, 9.65, 6.42], ["Si", 4.22, 2.34, 3.66], ["Si", 1.08, 6.49, 6.38], ["Si", 6.93, 1.48, 3.66], ["Si", 1.91, 10.97, 2.14], ["Si", 1.82, 0.54, 8.93], ["Si", 2.67, 4.21, 5.28], ["Si", 8.02, 8.53, 3.2], ["Si", 11.45, 7.86, 7.1], ["Si", 10.02, 10.76, 9.27], ["Si", 1.75, 1.19, 2.02], ["Si", 9.61, 7.36, 0.96], ["Si", 11.81, 7.95, 2.92], ["Si", 12.14, 10.85, 3.71], ["Si", 9.6, 4.36, 5.93], ["Si", 5.47, 10.31, 3.01], ["Si", 7.19, 4.04, 10.43], ["Si", 11.34, 12.2, 1.0], ["Si", 11.57, 0.7, 8.29], ["Si", 6.8, 0.09, 9.74], ["Si", 8.26, 0.56, 1.51], ["Si", 1.61, 5.03, 9.9], ["Si", 0.28, 11.2, 6.54], ["Si", 11.2, 5.33, 0.68], ["Si", 10.76, 2.99, 4.45], ["Si", 1.32, 7.76, 9.14], ["Si", 1.58, 4.76, 0.25], ["Si", 7.37, 6.25, 8.72], ["Si", 6.82, 3.54, 5.63], ["Si", 4.39, 0.65, 7.85], ["Si", 3.1, 9.82, 4.07], ["Si", 9.35, 3.15, 10.47], ["Si", 11.83, 9.64, 11.33], ["Si", 3.8, 10.89, 0.09], ["Si", 1.61, 2.54, 11.36], ["Si", 1.66, 7.97, 1.01], ["Si", 11.71, 1.36, 10.81], ["Si", 9.44, 0.36, 5.9], ["Si", 1.0, 10.25, 9.1], ["Si", 5.54, 1.91, 1.18], ["Si", 5.02, 7.18, 2.65], ["Si", 10.44, 3.51, 8.47], ["Si", 8.27, 8.81, 9.02], ["Si", 9.59, 5.71, 3.43], ["Si", 0.12, 5.43, 4.46], ["Si", 6.97, 1.02, 6.63], ["Si", 3.23, 2.77, 8.91], ["Si", 1.45, 11.87, 11.43], ["Si", 7.78, 11.03, 4.35], ["Si", 7.13, 6.75, 1.54], ["Si", 2.25, 7.49, 3.57], ["Mo", 8.73, 4.81, 12.25], ["Mo", 5.47, 10.52, 8.04], ["Mo", 2.57, 11.1, 7.34], ["Mo", 3.62, 9.11, 1.76], ["Mo", 11.53, 4.11, 10.81], ["Mo", 0.73, 6.76, 11.33], ["Mo", 6.42, 10.02, 10.59], ["Mo", 4.44, 11.58, 5.22], ["Mo", 4.04, 0.1, 2.32], ["Mo", 2.54, 4.84, 7.63], ["Mo", 5.25, 2.01, 10.07], ["Mo", 2.08, 9.37, 11.15], ["Mo", 9.99, 1.99, 0.3], ["Mo", 0.81, 2.81, 8.93], ["Mo", 0.88, 3.18, 3.61], ["Mo", 2.44, 1.79, 6.57], ["Mo", 5.03, 4.58, 9.03], ["Mo", 5.35, 7.73, 7.7], ["Mo", 7.7, 10.49, 1.9], ["Mo", 7.9, 2.63, 8.4], ["Mo", 11.9, 1.27, 5.71], ["Mo", 7.85, 7.96, 11.72], ["Mo", 3.25, 3.03, 1.14], ["Mo", 6.04, 12.01, 12.21], ["Mo", 7.7, 3.03, 1.9], ["Mo", 1.33, 8.87, 5.57], ["Mo", 10.18, 6.55, 10.7], ["Mo", 1.86, 11.95, 4.62], ["Mo", 7.47, 1.82, 11.59], ["Mo", 4.96, 2.85, 7.05], ["Mo", 8.71, 11.42, 11.49], ["Mo", 0.8, 5.99, 2.19], ["Mo", 0.17, 3.96, 6.42], ["Mo", 3.98, 11.62, 9.96], ["Mo", 3.61, 6.12, 0.74], ["Mo", 3.58, 6.82, 5.76], ["Mo", 5.38, 4.29, 2.65], ["Mo", 12.0, 5.89, 8.47], ["Mo", 9.36, 0.77, 9.55], ["Mo", 5.82, 4.15, 0.1], ["Mo", 0.09, 3.05, 1.11], ["Mo", 3.52, 6.77, 9.8]]}, "notes_on_the_results": {"doubts": ["Above about 300 µΩ·cm, localisation and the functionals' too small gaps matter, so the true value may be far higher.", "Its Si atoms have on average 1.2 N within 2.2 Å. So fast a quench keeps much of the melt's chemical order, and a real film may have more such bonds, and another resistivity."]}, "run_times": ["melting and quenching, on the learned potential PET-MAD-XS, 3 runs (140 atoms): 982 to 1,293 s each on 4 vCPUs (Intel Xeon).", "relaxations with the learned potential PET-MAD, and not DFT, 3 runs (140 atoms): 29 to 60 s each on 4 vCPUs (AMD EPYC, Intel Xeon).", "PBEsol relaxation, in VASP, 8 runs (140 atoms): 898 to 2,269 s each on 32 vCPUs (AMD EPYC, Intel Xeon).", "r²SCAN single point with optical matrix elements, in VASP, 3 runs (140 atoms): 868 to 1,683 s each on 32 vCPUs (AMD EPYC, Intel Xeon).", "PBEsol single point with optical matrix elements, in VASP, 3 runs (140 atoms): 506 to 606 s each on 32 vCPUs (AMD EPYC).", "LDA single point with optical matrix elements, in VASP, 3 runs (140 atoms): 511 to 698 s each on 32 vCPUs (AMD EPYC)."]}